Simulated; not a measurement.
{"formula": "InAsS3", "space_group": "Cmc2_1", "property": "point defect", "of": {"defect": "Sn on In's site"}, "method": {"name": "r²SCAN+rVV10 supercell at one k-point, searched from several starting structures in PBEsol, corrected for its size, and set against HSE06's band edges", "program": "VASP 6.6.1, with our DFT code for the band edges and the permittivity, and pydefect 0.10.1 for the correction"}, "notes": ["Charges from +1 to −1 were calculated, in a supercell of 50 atoms whose images lie 9.7 Å apart. There, at one mean-value k-point, away from Γ, VASP relaxed eleven defect structures with PBEsol, and then, with r²SCAN+rVV10, the best at each charge that the defect held. A relaxation stops, often at its first step in the second functional, once it is predicted to gain under 4 meV more in the first or 8 meV in the second, and that gain is counted. One that runs out of steps may have up to 50 meV left. The size correction (after Kumagai and Oba) uses a static permittivity of 8 to 96 by axis.", "Only the nearest neighbours are listed, so longer bonds may be left out.", "The remaining notes are on the crystal's structure and ground state.", "The gap in r²SCAN+rVV10 is typically 20 to 30% too narrow, by our tests."], "caution": "Some of these results are doubtful; see the notes after them.", "values": {"host_band_gap_eV": 1.5, "stable_charges": [1, -1], "transition_levels": [{"charges": "+1/-1", "above_valence_band_eV": 0.97, "below_conduction_band_eV": 0.53}], "formation_energy_with_fermi_level_at_valence_band_top_eV": {"+1": -0.45, "0": 0.75, "-1": 1.49}, "formation_energy_with_fermi_level_in_mid_gap_eV": 0.3, "growth_for_these_energies": {"favours_the_defect": "most", "chemical_potentials_from_elements_at_0_K_eV": {"Sn": -1.15, "In": -1.62}, "in_equilibrium_with": ["the phases into which the crystal would decompose, in its place", "solid As₂S₃ from the Materials Project", "solid In₂S₃ from the Materials Project", "solid As₄S₄ from the Materials Project", "solid SnS₂ from the Materials Project"]}, "capture_of_a_carrier": {"charge_before": 0, "captures": "electron", "zero_phonon_line_eV": 0.76, "relaxation_energy_eV": 0.63, "mean_phonon_energy_meV": 22, "huang_rhys_factor": 29.4, "classical_barrier_to_nonradiative_capture_eV": 0.01, "emission_peak_if_radiative_eV": null, "emission_width_at_300_K_eV": null}}, "structure": {"cell": {"a": 3.692, "b": 18.704, "c": 6.313}, "sites": [["In", "4a", 0, 0.164, 0], ["As", "4a", 0, 0.3546, 0.001], ["S", "4a", 0, 0.0803, 0.3419], ["S", "4a", 0, 0.2505, 0.6501], ["S", "4a", 0, 0.4137, 0.3225]], "relaxed_in": "r²SCAN+rVV10", "starting_structure": "a calculated one from the Alexandria database"}, "ground_state": {"method": "r²SCAN+rVV10", "program": "our DFT code", "energy_above_hull_meV_per_atom": 40, "magnetic_order": "none"}, "notes_on_the_results": {"notes": ["Aligned by the mean electrostatic potential, HSE06's valence-band top lies 0.21 eV below r²SCAN+rVV10's, and its conduction-band bottom 0.17 eV above r²SCAN+rVV10's, whose gap is 1.12 eV with the supercell's settings. Unless it is said below, a deep level stays put while those edges move, so its depth changes by that edge's shift.", "The level (+1/−1) takes more than one electron at once (negative U), and there the charge 0 lies 0.23 eV higher.", "At a charge of +1, it has 6 S at 2.55 to 2.68 Å, where In had 6 S at 2.60 to 2.74 Å. At a charge of −1, it has 6 S at 2.64 to 2.98 Å, where In had 6 S at 2.60 to 2.74 Å.", "These energies put the crystal 40 meV per atom above its competing phases of other formulas, so it is taken as level with them, which narrows the chemical potentials' range or fixes them.", "At a charge of 0 the defect can capture an electron from the conduction-band bottom, which frees 0.76 eV. The atoms then move, by 4.4 amu^½ Å in mass-weighted distance, and give 0.63 eV to phonons, so the emission peaks at 0.13 eV. Of that relaxation, 0.17 eV is the correction for the cell's size, mostly for the ions' polarisation beyond it. The motion and its forces are only those within the cell. By the forces that set off that motion, the phonons' mean energy is 22 meV, and so the Huang–Rhys factor is 29. That makes the band 0.27 eV wide at half its height in the cold, and 0.44 eV at 300 K. The two states' parabolas cross 0.01 eV up, which is the classical barrier to capture without light. Any error in HSE06's gap passes into these energies. This capture is at the level (0/−1), 0.74 eV above the valence-band top and 0.76 eV below the conduction-band bottom. That isn't among the levels above, since the state at a charge of 0 misses being stable by 0.23 eV where it comes nearest. In that state, with one unpaired electron and 40% of the atoms' spin on one Sn and one S, it has 6 S at 2.63 to 2.79 Å, where In had 6 S at 2.60 to 2.74 Å. Stiff modes rule the phonons' mean energy, so the Huang–Rhys factor is a lower bound. By these energies so much of what the capture frees goes to phonons that it would hardly give light, so its peak and width are only for information. In our tests in GaN, this method's emission peaks were 0.15 to 0.9 eV too low.", "With the Fermi level less than 0.45 eV above the valence-band top, or less than 0.01 eV below the conduction-band bottom, its energy is below zero, so it would form until it had pushed the Fermi level back."], "on_the_method": {"known_error": "Twenty donors' levels were 0.15 eV from measured ones on average, but the seven deeper than 0.1 eV were 0.4 off and the worst 1.4; formation energies were 0.5 eV off for Schottky and Frenkel pairs, nearly all in halides, and a like calculation of neutral oxygen vacancies was 0.8 eV off."}}, "run_times": {"this_property": ["Our DFT code, r²SCAN single point, 2 runs (10 atoms): 10 s (40 k-points) and 15 s (200 k-points) on 4 vCPUs (AMD EPYC).", "Our DFT code, r²SCAN single point with band energies, 3 runs (10 atoms, 40 k-points): from 10 s (bands at 8 k-points) to 21 s (bands at 63 k-points) on 4 vCPUs (AMD EPYC), summing to 45 s.", "Our DFT code, HSE06 single point with band energies (10 atoms, 100 k-points, bands at 2 k-points): 2.2 min on 16 vCPUs (Intel Xeon).", "Our DFT code, r²SCAN single point with band energies (10 atoms, 135 k-points, bands at 4 k-points): 17 s on 4 vCPUs (Intel Xeon).", "Our DFT code, r²SCAN DFPT Γ-point phonons, permittivity and Born charges with their ground state (10 atoms, 60 k-points, 240-point k-mesh for the density and further k-points of its own for the field's response): 67 s on 16 vCPUs (Intel Xeon).", "pydefect, finite-size charge corrections, 12 runs: 2 to 4 s each on 4 vCPUs (Intel Xeon), summing to 32 s.", "Its runs, timed or not, include those on the perfect crystal, and any on an element, but not those behind its hull of competing phases."]}}